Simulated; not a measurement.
{"formula": "Sc3N2", "space_group": "P-3m1", "property": "optical response and colour of a metal", "method": {"name": "r²SCAN", "program": "dft", "known_error": "In our tests on 21 metals, its reflectance near 633 nm missed the measured one by 4 percentage points in the median, but by 19 to 28 in copper, TiN and AuAl₂, and in an earlier test by 38 in VN."}, "notes": ["The spectrum is that of independent particles, without local fields or spin–orbit coupling. The free electrons' damping isn't calculated, but taken as 0.1 eV. The transitions between bands are smeared by 0.1 eV, and their lifetimes, which would smooth peaks and dips, are left out.", "A reflectance is a flat surface's at normal incidence, and the colour is that of its mirror reflection in daylight. They and ε are means over polarisations. The film is free-standing and has that mean ε, and the sunlight is AM1.5G. The sphere is far smaller than the wavelength, and a value for a range is a mean over photon energy.", "The lowest plasmon is taken as the first energy at which ε₁ rises through zero with an ε₂ under 2, or under 5 if that zero is sharp. The strongest peak of energy loss can lie far higher. Over 8 eV ε₁ often grazes zero, so the plasmon can be many eV wide, and another zero could have counted. Its energy hasn't been tested against measurement."], "values": {"unscreened_plasma_energy_of_free_electrons_eV": 3.26, "least_unscreened_plasma_energy_over_polarisations_eV": 1.54, "polarisation_of_plasmon_and_onset": "across c", "lowest_plasmon_eV": 12.62, "interband_onset_eV": null, "reflectance_percent": {"450 nm": 20, "550 nm": 39, "633 nm": 50, "650 nm": 51}, "permittivity_at_633_nm": {"ε1": -4.3, "ε2": 11}, "interband_ε2": {"0.5 eV": 12, "0.75 eV": 16, "1 eV": 16, "1.25 eV": 21, "1.5 eV": 15, "2 eV": 9.5, "3 eV": 3.9, "5 eV": 7.7}, "plasmonic_quality_−ε1/ε2_at_633_nm": 0.4, "colour_CIELAB": {"L*": 69, "a*": 3, "b*": 26, "C*": 27}, "sunlight_absorbed_by_an_opaque_piece_percent": 54, "daylight_through_a_10_nm_film_percent": 54, "width_of_hyperbolic_range_eV": 0.2, "absorption_of_a_small_sphere_in_water_um2_per_um3": {"400 to 700 nm": 29, "700 to 1350 nm": 8.6}, "mean_interband_ε2_from_800_to_2500_nm": 17}, "structure": {"cell": {"a": 3.211, "c": 7.921}, "sites": [["Sc", "1a", 0, 0, 0], ["Sc", "2d", "1/3", "2/3", 0.3133], ["N", "2d", "1/3", "2/3", 0.8304]], "relaxed_in": "r²SCAN", "starting_structure": "a calculated one from the Alexandria database"}, "ground_state": {"method": "r²SCAN", "program": "dft", "energy_above_hull_meV_per_atom": 13, "magnetic_order": "none"}, "notes_on_the_results": {"notes": ["The free electrons' plasma energy is 3.26 eV (3.8 across c and 1.5 along c). The plasmon is given for light polarised across c, where the crystal conducts best. That polarisation's ε₁ first rises through zero at 2.29 eV, but with an ε₂ of 4.2 that is too damped to count as a plasmon. With such a loss a zero counts only if its width is under a fifth of its energy, and this one's width is 1.43 eV. The lowest zero that is sharp, or has little loss, is the plasmon at 12.62 eV. By axis, the lowest plasmons are: none under 8 eV (a zero at 2.29 eV is too damped) across c and 2.68 eV (a zero at 0.29 eV is too damped) along c.", "Up to 8 eV, the mean ε₂ of the transitions between bands has local peaks of 22 at 1.3 eV, 8.0 at 5.1 eV, 6.9 at 6.4 eV and 7.4 at 7.2 eV. For light polarised across c, the ε₂ of the transitions between bands is already over 1 at 0.3 eV, the lowest energy that is looked at, so no onset is given. A clear window, in which it stays under 1 just above the plasmon, is looked for only where the plasmon lies under 5 eV.", "At 633 nm, by axis, ε is −2.3 + 6.1i across c and −8.4 + 20i along c. Depending on the polarisation, it reflects 44% across c and 63% along c, a contrast of 19 points.", "Between 0.5 and 5 eV, a small sphere of it in water absorbs with its most prominent peak at 2.53 eV, where its cross-section for each volume is 36 μm² per μm³ and ε is −2.4 + 4.4i for the polarisation that absorbs most. The sphere's plasmon needs ε₁ near −3.5 and a small ε₂.", "From 0.34 eV to 0.54 eV the crystal is hyperbolic: ε₁ is negative for one polarisation and positive for another, and in both larger in size than ε₂. The loss matters least at 0.39 eV, where ε is −61 + 32i across c and 13 + 6.7i along c. Its lower end is set by the positive ε₁, and just beyond it ε is 6.4 + 7.4i along c. Its upper end is set by the negative ε₁, and just beyond it ε is −23 + 23i across c."]}, "run_times": {"this_property": ["r²SCAN single point with independent-particle optics (5 atoms, 882 k-points, 38 empty bands): 5.4 min on 4 vCPUs (Intel Xeon)."]}}